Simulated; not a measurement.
{"formula": "TaMnCoAl", "space_group": "F-43m", "property": "lattice thermal conductivity", "of": {"temperature_K": 600}, "method": {"name": "the phonons' Boltzmann equation with three-phonon, four-phonon and isotope scattering, and wave-like tunnelling between branches, on forces from r²SCAN", "program": "The DFT code, phono3py 4.13 and FourPhonon 1.3, with our own scripts for the force constants", "known_error": "In our test of r²SCAN near 300 K on 44 crystals that are bonded in three dimensions, it lay typically 13% above single crystals' measured values and 50% above polycrystals', and one in ten was off by a factor of 2."}, "notes": ["The conductivity is a mean over directions, for the perfect lattice as it is at 0 K, whether or not that survives to this temperature.", "The force constants were fitted to the forces in 84 randomly displaced supercells, with Born charges found by perturbation theory with r²SCAN.", "The strongest bonds set the cubic forces' share, which says little of a loosely held atom.", "The carriers' medians are weighted by the heat that each mode carries, and that of the free path needn't be the product of the other two. These medians follow whichever modes still carry the heat, so more scattering can raise them.", "Branches are counted from the lowest at each wavevector.", "The phonons' mesh has 3,375 wavevectors, and a listed mode's share of the heat is that of all its equivalent wavevectors together. The modes nearest Γ also stand for the longer waves that the mesh misses, so their shares, and those of the lowest frequencies, depend on the mesh.", "Tunnelling between branches is in the conductivity, and is left out of the shares of the heat and of the medians.", "The grains' walls are taken to scatter every phonon.", "The crystal is taken as perfectly ordered, and any mixing of its elements on one kind of site, as in a solid solution, would usually lower the conductivity, and greatly if their masses differ widely.", "Wavevectors q are in the reciprocal axes of the conventional cell.", "The values leave out spin–orbit coupling.", "The remaining notes are on the crystal's structure and ground state.", "r²SCAN puts the magnetic metals Cr, Fe and Co too low in energy beside many of their compounds, so one that has been made can seem unstable, most of all where that element is among its competing phases.", "In an intermetallic compound, boride, carbide or silicide of a transition metal, the gap in r²SCAN can be too wide as well as too narrow."], "values": {"conductivity_W_per_m_K": 13, "isotopically_pure_conductivity_W_per_m_K": 13, "conductivity_in_100_nm_grains_W_per_m_K": 7.2, "frequency_below_which_heat_is_carried_in_100_nm_grains_cm-1": {"50%": 106, "90%": 264}, "percent_of_heat_by_the_lowest_three_branches_in_100_nm_grains": 84, "lattice_thermal_diffusivity_mm2_per_s": 4.0, "isochoric_heat_capacity_MJ_per_m3_K": 3.13, "heat_carriers": {"median_free_path_nm": 60, "median_speed_km_per_s": 3.5, "median_lifetime_ps": 15, "percent_of_heat_capacity_that_carries_half_the_heat": 0.89}, "frequency_below_which_heat_is_carried_cm-1": {"50%": 77, "90%": 169}, "percent_of_heat_by_frequency_cm-1": {"0 to 50": 34, "50 to 100": 30, "100 to 150": 22, "150 to 200": 5, "200 to 250": 1, "250 to 300": 7, "over 300": 1}, "percent_of_heat_by_branch": {"1": 26, "2": 26, "3": 39, "4": 0, "5": 0, "6": 0, "7 to 12": 9}, "modes_that_carry_the_most_heat": [{"branch": 3, "at": "q = (1/15, 1/15, 1/15)", "equivalent_wavevectors": 8, "frequency_cm-1": 41, "speed_km_per_s": 6.2, "lifetime_ps": 110, "percent_of_heat": 11.4}, {"branch": 3, "at": "q = (2/15, 0, 0)", "equivalent_wavevectors": 6, "frequency_cm-1": 47, "speed_km_per_s": 6.1, "lifetime_ps": 46, "percent_of_heat": 3.4}, {"branch": 3, "at": "q = (2/15, 2/15, 0)", "equivalent_wavevectors": 12, "frequency_cm-1": 66, "speed_km_per_s": 5.9, "lifetime_ps": 28, "percent_of_heat": 3.2}, {"branch": 3, "at": "q = (1/5, 1/15, 1/15)", "equivalent_wavevectors": 24, "frequency_cm-1": 77, "speed_km_per_s": 5.7, "lifetime_ps": 15, "percent_of_heat": 3.0}, {"branch": 2, "at": "q = (2/15, 2/15, 0)", "equivalent_wavevectors": 12, "frequency_cm-1": 39, "speed_km_per_s": 3.6, "lifetime_ps": 67, "percent_of_heat": 2.9}, {"branch": 1, "at": "q = (1/5, 1/15, 1/15)", "equivalent_wavevectors": 24, "frequency_cm-1": 46, "speed_km_per_s": 3.5, "lifetime_ps": 37, "percent_of_heat": 2.8}, {"branch": 2, "at": "q = (1/5, 1/15, 1/15)", "equivalent_wavevectors": 24, "frequency_cm-1": 46, "speed_km_per_s": 3.6, "lifetime_ps": 34, "percent_of_heat": 2.7}, {"branch": 1, "at": "q = (2/15, 2/15, 0)", "equivalent_wavevectors": 12, "frequency_cm-1": 39, "speed_km_per_s": 3.5, "lifetime_ps": 57, "percent_of_heat": 2.3}], "heat_capacity_weighted_anharmonic_linewidth_percent_of_frequency": 0.95, "cubic_forces_at_classical_thermal_displacements_percent_of_harmonic": 13, "four_phonon_percent_of_heat_carrying_phonons_scattering": 3, "tunnelling_percent_of_conductivity": 1}, "structure": {"cell": {"a": 5.898}, "sites": [["Ta", "4a", 0, 0, 0], ["Mn", "4c", 0.25, 0.25, 0.25], ["Co", "4d", 0.75, 0.75, 0.75], ["Al", "4b", 0.5, 0.5, 0.5]], "relaxed_in": "r²SCAN", "starting_structure": "a calculated one from the Open Quantum Materials Database"}, "ground_state": {"method": "r²SCAN", "program": "dft", "energy_above_hull_meV_per_atom": 59, "magnetic_order": "none"}, "notes_on_the_results": {"notes": ["The conductivity would be 4% higher without four-phonon scattering, and 3% lower in the relaxation-time approximation.", "Our own correction for the longest sound waves, which phono3py's mesh samples poorly, gives 12% of the conductivity.", "By the fitted force constants, the lowest optical mode at Γ is 214 cm⁻¹, with 42% of its kinetic energy on Ta, 36% on Co and 18% on Mn; and the lowest mode of the waves that double the cell, at L, is 127 cm⁻¹, moving the atoms mostly across the wavevector, with 86% of its kinetic energy on Ta. A mode can be low because its atoms are heavy, so these shares needn't show which atom is held most loosely.", "A separate calculation of its harmonic spectrum, by frozen waves, found no imaginary mode at its own wavevectors."]}, "run_times": {"this_property": ["Drawing of randomly displaced supercells: 1 s on 4 vCPUs (Intel Xeon).", "r²SCAN single point, 88 runs: from 8 s (16 atoms, 96 k-points) to 40 s (32 atoms, 120 k-points) on 16 vCPUs (AMD EPYC), summing to 25 min.", "r²SCAN DFPT permittivity and Born charges with their ground state (4 atoms, 9×9×9 k-mesh, further k-points of its own for the field's response): 15 s on 4 vCPUs (AMD EPYC).", "phono3py and FourPhonon, phonon Boltzmann transport with three-phonon scattering and randomly sampled four-phonon processes, after a fit of force constants to given forces (4 atoms, 3,375 three-phonon q-points): 99 s on 16 vCPUs (AMD EPYC).", "Together these used 7.2 vCPU-hours."]}}